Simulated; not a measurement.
{"material": "Mg on Ga₂AsP(001)", "family": "semiconductors under one contact", "design": {"semiconductor": "Ga2AsP", "face": "(001)", "contact": "Mg"}, "name": "Mg on Ga₂AsP(001)", "semiconductor": "Ga2AsP", "semiconductor_face": "(001)", "contact": "Mg", "contact_structure": "hcp", "contact_space_group": "P6_3/mmc", "spin": "none, so any magnetic order is left out", "terminating_element": null, "segregated_element": null, "method": "Periodic cells of alternating semiconductor and contact, each with two interfaces and its own orientation of the contact, which takes the strain. The learned potential PET-MAD chose each cell's endings and arrangement. Our DFT code then relaxed all but the semiconductor's middle in r²SCAN (PAW, 480 eV). A barrier joins r²SCAN's Fermi level to the bulk's HSE06 band edges through the electrostatic potential in that middle, with spin–orbit coupling in the valence edge. It and the interface energy are means of the cell's two interfaces. The interface energy is against the bulk semiconductor and the strained contact, whose strain energy is the learned potential's, at the chemical potentials given, which are in the middle of any range that is left free, and against the pure element for any added atoms. That with no reservoir has each cell at the potentials that favour it least, of those that the two crystals allow with the difference between the two mixed elements held as given. A relaxation has settled once its forces are under 0.12 eV/Å and the next step promises under 0.03 eV, or once they are under 0.35 eV/Å and two steps have gained under 0.03 eV.", "check_against_measurements": {"summary": "The calculated electron barriers were compared with 84 published values, for cleanly laid metals and a few silicides on 16 semiconductors, and their difference between two semiconductors under one contact was 0.42 eV off (root mean square), or 0.38 eV without two partly finished cases. Diamond, SiC, GaN and ZnO were then set aside, as their barriers had been 0.6 to 1.2 eV off in separate checks of changing the contact, and on the other eleven it was 0.30 eV off, against 0.58 eV for predicting none, with barriers that were 0.16 eV too low on average, and nearly 0.4 eV on ZnS, ZnTe and CdTe. The difference between two contacts on one III–V crystal was worse than predicting none, and so was that between two nitrides or other such compounds on Si or Ge. On Ge, counting a later comparison, six of the seven contacts that were calculated under 0.35 eV measure 0.49 to 0.60. The ordered alloys, InAs, GaSb, AlSb, AlP, BP, BAs, BeTe, CdSe, the polar faces of CdS, compound contacts on any of these but Si and Ge, hole barriers, interface energies and the effect of changing the face are unchecked.", "properties": {"electron barrier": {"bar": "missed, with an error in a change of 0.42 eV, against a bar of 0.40 and 1.50 for predicting no change, once two partly finished cases are counted", "least_change_taken_as_resolved": "0.45 eV"}}, "failed": {"a barrier's change between two contacts on one III–V crystal": "an error in a change of 0.22 eV, against a bar of 0.40 and 0.17 for predicting no change", "a barrier's change between two nitrides or other such compounds on Si or Ge": "an error in a change of 0.36 eV, against a bar of 0.40 and 0.26 for predicting no change"}}, "notes": ["arsenic's chemical potential is against its layers as r²SCAN relaxed them, which lie much further apart than in grey arsenic", "every interface is clean and at 0 K; the search lets the outer 3 to 4 Å of each crystal mix, which for a reactive metal can take up most or all of the contact, as that may be only 11 Å thick", "the search is short and can miss the lowest arrangement, and the barriers have no image lowering or band bending", "the k-mesh is shifted to leave out the zone's centre, so states at a band's very edge aren't sampled; a negative barrier means that the Fermi level lies in the band, and its size is rough", "VASP supplied the band edges' small steps from the k-mesh to the true extrema, and the spin–orbit shift", "the two mixed elements' chemical potentials differ as the energies of formation of GaAs and GaP do, or as nearly as the contact allows", "Ga₂AsP is an ordered crystal, which stands for the alloy with equal parts"], "caution": "Some of these results are doubtful; see the notes after them.", "electron_barrier_eV": 1.06, "hole_barrier_eV": 0.75, "hse06_band_gap_eV": 1.81, "interface_energy_J_per_m2": null, "interface_energy_with_no_reservoir_J_per_m2": null, "values_are": "means over the cells", "cells_without_a_result": 0, "barrier_standard_error_eV": 0.13, "barrier_standard_error_is": "from these cells' scatter", "chemical_potentials_against_the_elements_eV": {"Ga": -0.44, "As": -0.44, "P": -0.59, "Mg": 0.0}, "cells": [{"contact_face": "(0001)", "contact_strains_percent": [4.8, 0.9], "area_angstrom2": 46.3, "formula": "As16Ga27Mg27P15", "electron_barrier_eV": 0.93, "hole_barrier_eV": 0.87, "interface_energy_J_per_m2": null, "k_mesh": [6, 4, 1], "largest_force_eV_per_angstrom": 0.024, "relaxation_settled": true, "thickest_mixed_layer_angstrom": 2.6, "contact_atoms": 27, "contact_atoms_over_3.6_angstrom_from_the_semiconductors": 12, "structure_from_the_learned_potential": {"lattice_angstrom": [[3.93, 3.931, 0.0], [-7.861, 3.931, 0.0], [1.728, -1.212, 40.199]], "species": ["Mg", "Mg", "Mg", "Mg", "Mg", "As", "Mg", "Mg", "Mg", "Mg", "P", "P", "P", "Ga", "Ga", "Ga", "As", "As", "As", "Ga", "Ga", "Ga", "P", "P", "P", "Ga", "Ga", "Ga", "As", "As", "As", "Ga", "Ga", "Ga", "P", "P", "P", "Ga", "Ga", "Ga", "As", "As", "As", "Ga", "Ga", "Ga", "P", "P", "P", "Ga", "Ga", "Ga", "As", "As", "As", "Ga", "Ga", "Ga", "P", "P", "P", "Ga", "Ga", "Ga", "Mg", "Mg", "Mg", "As", "As", "As", "Mg", "Mg", "Mg", "Mg", "Mg", "Mg", "Mg", "Mg", "Mg", "Mg", "Mg", "Mg", "Mg", "Mg", "Mg"], "cartesian_positions_angstrom": [[2.391, 2.823, -17.195], [-6.192, 3.479, -16.931], [-0.555, 1.934, -16.92], [-2.898, 4.003, -16.88], [0.213, 5.001, -16.804], [-3.875, 5.87, -15.421], [1.401, 1.96, -14.288], [-1.375, 5.886, -14.217], [-2.005, 1.958, -14.182], [-3.933, 5.895, -12.823], [1.996, 3.886, -12.635], [-2.001, 3.955, -12.62], [-5.888, 3.936, -12.604], [0.0, 3.923, -11.304], [-0.002, 0.148, -11.144], [-3.927, 3.785, -11.13], [-3.932, 5.898, -9.784], [0.003, 5.8, -9.721], [-0.002, 2.052, -9.72], [-1.983, 5.89, -8.314], [-5.878, 5.898, -8.311], [-1.965, 1.965, -8.284], [-5.895, 3.926, -6.971], [1.972, 3.926, -6.956], [-1.972, 3.934, -6.955], [-3.93, 3.931, -5.61], [0.0, 0.0, -5.61], [0.0, 3.931, -5.61], [-3.93, 5.896, -4.171], [0.0, 1.965, -4.171], [0.0, 5.896, -4.171], [-5.896, 5.896, -2.731], [-1.965, 1.965, -2.731], [-1.965, 5.896, -2.731], [-5.896, 3.931, -1.39], [1.965, 3.931, -1.39], [-1.965, 3.931, -1.39], [-3.93, 3.931, -0.048], [0.0, 0.0, -0.048], [0.0, 3.931, -0.048], [-3.93, 5.896, 1.39], [0.0, 1.965, 1.39], [0.0, 5.896, 1.39], [-5.896, 5.896, 2.83], [-1.965, 1.965, 2.83], [-1.965, 5.896, 2.83], [-5.896, 3.931, 4.172], [1.965, 3.931, 4.172], [-1.965, 3.931, 4.172], [-3.93, 3.931, 5.513], [0.0, 0.0, 5.513], [0.0, 3.931, 5.513], [-3.961, 5.895, 6.937], [0.029, 1.961, 6.953], [-0.002, 5.896, 6.979], [-2.029, 5.893, 8.369], [-1.92, 1.936, 8.382], [-5.882, 5.879, 8.423], [-1.942, 3.931, 9.742], [-5.956, 3.898, 9.781], [1.998, 3.916, 9.82], [-3.928, 3.306, 10.887], [0.016, 4.658, 10.917], [-0.01, 0.794, 11.064], [1.841, 2.022, 12.852], [-1.96, 5.921, 12.863], [-1.797, 2.091, 12.925], [-3.982, 4.042, 13.295], [0.063, 4.075, 13.44], [-3.905, 7.708, 13.605], [-4.107, 2.334, 15.43], [2.017, 4.003, 15.505], [-3.575, 5.628, 15.529], [-6.579, 4.727, 15.75], [-1.119, 3.249, 15.721], [-2.447, 1.85, 18.098], [0.685, 2.669, 18.131], [-4.741, 4.211, 18.099], [-1.663, 5.092, 18.059], [-4.04, 7.372, 18.168], [0.138, 4.435, 20.74], [-0.671, 1.262, 20.708], [-2.189, 6.822, 20.654], [-2.966, 3.633, 20.647], [-5.445, 6.027, 20.629]]}, "structure_relaxed_in_r2scan": {"lattice_angstrom": [[3.93, 3.931, 0.0], [-7.861, 3.931, 0.0], [1.674, -1.232, 40.184]], "species": ["Mg", "Mg", "Mg", "Mg", "Mg", "As", "Mg", "Mg", "Mg", "Mg", "P", "P", "P", "Ga", "Ga", "Ga", "As", "As", "As", "Ga", "Ga", "Ga", "P", "P", "P", "Ga", "Ga", "Ga", "As", "As", "As", "Ga", "Ga", "Ga", "P", "P", "P", "Ga", "Ga", "Ga", "As", "As", "As", "Ga", "Ga", "Ga", "P", "P", "P", "Ga", "Ga", "Ga", "As", "As", "As", "Ga", "Ga", "Ga", "P", "P", "P", "Ga", "Ga", "Ga", "Mg", "Mg", "Mg", "As", "As", "As", "Mg", "Mg", "Mg", "Mg", "Mg", "Mg", "Mg", "Mg", "Mg", "Mg", "Mg", "Mg", "Mg", "Mg", "Mg"], "cartesian_positions_angstrom": [[2.418, 2.864, -17.191], [-6.198, 3.507, -16.908], [-0.533, 1.98, -16.906], [-2.896, 4.021, -16.905], [0.239, 5.024, -16.8], [-3.886, 5.847, -15.419], [1.407, 1.964, -14.301], [-1.393, 5.856, -14.225], [-2.006, 1.964, -14.168], [-3.94, 5.884, -12.823], [1.995, 3.882, -12.618], [-2.008, 3.95, -12.585], [-5.896, 3.928, -12.601], [0.001, 3.918, -11.295], [0.001, 0.146, -11.148], [-3.942, 3.778, -11.126], [-3.932, 5.896, -9.778], [0.002, 5.798, -9.708], [-0.006, 2.044, -9.708], [-1.982, 5.888, -8.308], [-5.88, 5.898, -8.309], [-1.968, 1.961, -8.276], [-5.895, 3.929, -6.963], [1.971, 3.923, -6.947], [-1.973, 3.932, -6.948], [-3.93, 3.931, -5.61], [0.0, 0.0, -5.61], [0.0, 3.931, -5.61], [-3.93, 5.896, -4.171], [0.0, 1.965, -4.171], [0.0, 5.896, -4.171], [-5.896, 5.896, -2.731], [-1.965, 1.965, -2.731], [-1.965, 5.896, -2.731], [-5.896, 3.931, -1.39], [1.965, 3.931, -1.39], [-1.965, 3.931, -1.39], [-3.93, 3.931, -0.048], [0.0, 0.0, -0.048], [0.0, 3.931, -0.048], [-3.93, 5.896, 1.39], [0.0, 1.965, 1.39], [0.0, 5.896, 1.39], [-5.896, 5.896, 2.83], [-1.965, 1.965, 2.83], [-1.965, 5.896, 2.83], [-5.896, 3.931, 4.172], [1.965, 3.931, 4.172], [-1.965, 3.931, 4.172], [-3.93, 3.931, 5.513], [0.0, 0.0, 5.513], [0.0, 3.931, 5.513], [-3.964, 5.896, 6.934], [0.035, 1.96, 6.946], [-0.004, 5.896, 6.97], [-2.029, 5.893, 8.37], [-1.917, 1.935, 8.371], [-5.882, 5.881, 8.438], [-1.945, 3.921, 9.71], [-5.944, 3.894, 9.769], [1.998, 3.923, 9.808], [-3.92, 3.284, 10.888], [0.002, 4.651, 10.907], [0.006, 0.798, 11.049], [1.874, 2.014, 12.894], [-1.968, 5.942, 12.884], [-1.784, 2.086, 12.923], [-3.938, 4.033, 13.28], [0.08, 4.061, 13.428], [-3.906, 7.741, 13.657], [-4.112, 2.358, 15.418], [2.013, 3.997, 15.516], [-3.564, 5.63, 15.533], [-6.578, 4.749, 15.764], [-1.124, 3.282, 15.688], [-2.455, 1.838, 18.098], [0.659, 2.682, 18.164], [-4.73, 4.225, 18.098], [-1.653, 5.103, 18.059], [-4.04, 7.38, 18.183], [0.134, 4.446, 20.705], [-0.676, 1.271, 20.686], [-2.211, 6.857, 20.643], [-2.97, 3.66, 20.615], [-5.453, 6.049, 20.62]]}}, {"contact_face": "(0001)", "contact_strains_percent": [0.9, -2.9], "area_angstrom2": 77.2, "formula": "As26Ga45Mg58P27", "electron_barrier_eV": 1.19, "hole_barrier_eV": 0.62, "interface_energy_J_per_m2": null, "rough_electron_barriers_at_the_semiconductors_upper_and_lower_faces_from_the_field_in_its_middle_eV": [1.11, 1.26], "k_mesh": [6, 2, 1], "largest_force_eV_per_angstrom": 0.024, "relaxation_settled": true, "thickest_mixed_layer_angstrom": 1.9, "contact_atoms": 58, "contact_atoms_over_3.6_angstrom_from_the_semiconductors": 36, "structure_from_the_learned_potential": {"lattice_angstrom": [[3.93, 3.931, 0.0], [-11.791, 7.861, 0.0], [-4.218, 3.902, 44.309]], "species": ["Mg", "Mg", "Mg", "Mg", "Mg", "Mg", "Mg", "Mg", "Mg", "As", "Mg", "Mg", "Mg", "Mg", "Mg", "Mg", "Mg", "P", "P", "P", "P", "P", "Ga", "Ga", "Ga", "Ga", "Ga", "As", "As", "As", "As", "As", "Ga", "Ga", "Ga", "Ga", "Ga", "P", "P", "P", "P", "P", "Ga", "Ga", "Ga", "Ga", "Ga", "As", "As", "As", "As", "As", "Ga", "Ga", "Ga", "Ga", "Ga", "P", "P", "P", "P", "P", "Ga", "Ga", "Ga", "Ga", "Ga", "As", "As", "As", "As", "As", "Ga", "Ga", "Ga", "Ga", "Ga", "P", "P", "P", "P", "P", "Ga", "Ga", "Ga", "Ga", "Ga", "As", "As", "As", "As", "As", "Ga", "Ga", "Ga", "Ga", "Ga", "P", "P", "P", "P", "P", "Ga", "Ga", "Ga", "Ga", "Ga", "As", "As", "As", "As", "As", "Mg", "Mg", "Mg", "Mg", "Mg", "Mg", "P", "P", "Mg", "Mg", "Mg", "Mg", "Mg", "Mg", "Mg", "Mg", "Mg", "Mg", "Mg", "Mg", "Mg", "Mg", "Mg", "Mg", "Mg", "Mg", "Mg", "Mg", "Mg", "Mg", "Mg", "Mg", "Mg", "Mg", "Mg", "Mg", "Mg", "Mg", "Mg", "Mg", "Mg", "Mg", "Mg", "Mg"], "cartesian_positions_angstrom": [[2.398, 3.459, -17.19], [-10.081, 8.215, -17.116], [-0.634, 2.578, -17.031], [-7.207, 9.055, -16.946], [-8.132, 5.918, -16.873], [-5.085, 6.783, -16.811], [-2.047, 7.657, -16.813], [0.114, 5.541, -16.869], [-2.944, 4.579, -16.712], [-0.08, 0.628, -15.306], [-7.768, 7.518, -14.373], [-3.866, 8.38, -14.306], [-1.569, 5.866, -14.128], [-6.508, 10.15, -14.144], [-2.04, 1.948, -14.069], [1.87, 2.026, -14.082], [-5.031, 5.686, -13.918], [-5.849, 7.887, -12.668], [-2.001, 3.952, -12.615], [-1.997, 7.781, -12.548], [-9.699, 7.92, -12.515], [1.855, 3.942, -12.529], [3.878, 3.956, -11.258], [-3.893, 3.901, -11.203], [-0.065, 3.909, -11.195], [-3.932, 7.856, -11.144], [-7.806, 7.861, -11.134], [-3.945, 5.87, -9.741], [-7.825, 9.862, -9.763], [-0.023, 5.88, -9.743], [-0.02, 1.95, -9.75], [-7.835, 5.892, -9.72], [-9.825, 9.827, -8.339], [-1.977, 1.949, -8.313], [-1.968, 5.898, -8.305], [-5.891, 9.847, -8.299], [-5.882, 5.885, -8.28], [-9.82, 7.874, -6.958], [-5.898, 3.923, -6.945], [-5.894, 7.867, -6.959], [1.963, 3.918, -6.961], [-1.968, 3.924, -6.962], [-7.861, 7.862, -5.61], [-3.93, 3.931, -5.61], [-3.93, 7.862, -5.61], [0.0, 0.0, -5.61], [0.0, 3.931, -5.61], [-7.861, 9.827, -4.171], [-3.93, 5.896, -4.171], [-7.861, 5.896, -4.171], [0.0, 1.965, -4.171], [0.0, 5.896, -4.171], [-9.826, 9.827, -2.731], [-5.896, 5.896, -2.731], [-5.896, 9.827, -2.731], [-1.965, 1.965, -2.731], [-1.965, 5.896, -2.731], [-9.826, 7.862, -1.39], [-5.896, 3.931, -1.39], [-5.896, 7.862, -1.39], [1.965, 3.931, -1.39], [-1.965, 3.931, -1.39], [-7.861, 7.862, -0.048], [-3.93, 3.931, -0.048], [-3.93, 7.862, -0.048], [0.0, 0.0, -0.048], [0.0, 3.931, -0.048], [-7.861, 9.827, 1.39], [-3.93, 5.896, 1.39], [-7.861, 5.896, 1.39], [0.0, 1.965, 1.39], [0.0, 5.896, 1.39], [-9.826, 9.827, 2.83], [-5.896, 5.896, 2.83], [-5.896, 9.827, 2.83], [-1.965, 1.965, 2.83], [-1.965, 5.896, 2.83], [-9.826, 7.862, 4.172], [-5.896, 3.931, 4.172], [-5.896, 7.862, 4.172], [1.965, 3.931, 4.172], [-1.965, 3.931, 4.172], [-7.861, 7.862, 5.513], [-3.93, 3.931, 5.513], [-3.93, 7.862, 5.513], [0.0, 0.0, 5.513], [0.0, 3.931, 5.513], [-7.884, 9.818, 6.95], [-3.914, 5.899, 6.957], [-7.85, 5.89, 6.944], [-0.012, 1.966, 6.951], [0.012, 5.904, 6.966], [-5.9, 9.792, 8.343], [-5.882, 5.886, 8.38], [-9.856, 9.808, 8.397], [-1.952, 5.919, 8.41], [-1.951, 2.002, 8.425], [1.949, 3.925, 9.72], [-9.858, 7.78, 9.701], [-5.902, 7.848, 9.723], [-1.934, 3.989, 9.777], [-5.88, 3.969, 9.768], [-7.908, 11.668, 11.057], [-7.896, 7.835, 11.022], [-3.937, 7.939, 11.079], [0.043, 3.997, 11.152], [-3.891, 4.006, 11.123], [0.083, 1.886, 12.412], [0.066, 6.044, 12.649], [-4.011, 6.028, 12.678], [-7.966, 9.617, 12.701], [-7.954, 5.942, 12.751], [-10.109, 7.459, 13.544], [-5.932, 7.937, 13.556], [-5.906, 4.612, 13.796], [-1.744, 1.944, 14.155], [-1.947, 5.486, 14.115], [1.707, 2.631, 14.287], [3.669, 3.976, 15.396], [-0.536, 3.838, 15.419], [-7.935, 5.532, 16.197], [-4.761, 6.389, 16.424], [-6.988, 8.506, 16.624], [-1.779, 7.391, 16.779], [-9.98, 7.665, 16.951], [-2.599, 4.223, 16.993], [-0.406, 1.964, 17.153], [0.422, 5.166, 17.288], [2.695, 2.765, 17.378], [-2.2, 2.405, 19.657], [0.822, 3.252, 19.733], [-4.469, 4.531, 19.442], [-1.431, 5.465, 19.622], [-6.675, 6.625, 19.198], [-3.651, 7.583, 19.281], [-8.813, 8.79, 19.679], [-5.85, 9.708, 19.386], [-0.039, 0.179, 19.794], [0.386, 5.054, 22.209], [-0.489, 1.973, 22.284], [-1.838, 7.262, 22.074], [-2.687, 4.183, 22.136], [-7.92, 5.511, 21.993], [-4.876, 6.384, 21.971], [-10.096, 7.632, 22.292], [-7.023, 8.532, 22.178], [2.563, 2.816, 22.299], [-2.305, 2.417, 24.776], [0.745, 3.254, 24.854], [-4.456, 4.65, 24.583], [-1.394, 5.52, 24.69], [-6.706, 6.726, 24.764], [-3.64, 7.669, 24.654], [-8.869, 8.9, 24.902], [-5.845, 9.775, 24.84], [-0.144, 0.177, 24.881]]}, "structure_relaxed_in_r2scan": {"lattice_angstrom": [[3.93, 3.931, 0.0], [-11.791, 7.861, 0.0], [-4.23, 3.897, 44.217]], "species": ["Mg", "Mg", "Mg", "Mg", "Mg", "Mg", "Mg", "Mg", "Mg", "As", "Mg", "Mg", "Mg", "Mg", "Mg", "Mg", "Mg", "P", "P", "P", "P", "P", "Ga", "Ga", "Ga", "Ga", "Ga", "As", "As", "As", "As", "As", "Ga", "Ga", "Ga", "Ga", "Ga", "P", "P", "P", "P", "P", "Ga", "Ga", "Ga", "Ga", "Ga", "As", "As", "As", "As", "As", "Ga", "Ga", "Ga", "Ga", "Ga", "P", "P", "P", "P", "P", "Ga", "Ga", "Ga", "Ga", "Ga", "As", "As", "As", "As", "As", "Ga", "Ga", "Ga", "Ga", "Ga", "P", "P", "P", "P", "P", "Ga", "Ga", "Ga", "Ga", "Ga", "As", "As", "As", "As", "As", "Ga", "Ga", "Ga", "Ga", "Ga", "P", "P", "P", "P", "P", "Ga", "Ga", "Ga", "Ga", "Ga", "As", "As", "As", "As", "As", "Mg", "Mg", "Mg", "Mg", "Mg", "Mg", "P", "P", "Mg", "Mg", "Mg", "Mg", "Mg", "Mg", "Mg", "Mg", "Mg", "Mg", "Mg", "Mg", "Mg", "Mg", "Mg", "Mg", "Mg", "Mg", "Mg", "Mg", "Mg", "Mg", "Mg", "Mg", "Mg", "Mg", "Mg", "Mg", "Mg", "Mg", "Mg", "Mg", "Mg", "Mg", "Mg", "Mg"], "cartesian_positions_angstrom": [[2.397, 3.453, -17.155], [-10.071, 8.219, -17.076], [-0.62, 2.584, -16.997], [-7.197, 9.069, -16.914], [-8.112, 5.912, -16.856], [-5.077, 6.797, -16.811], [-2.033, 7.676, -16.805], [0.128, 5.546, -16.842], [-2.933, 4.592, -16.71], [-0.085, 0.612, -15.289], [-7.775, 7.515, -14.334], [-3.866, 8.342, -14.296], [-1.62, 5.88, -14.124], [-6.493, 10.129, -14.139], [-2.0, 1.948, -14.03], [1.859, 2.025, -14.082], [-5.091, 5.702, -13.931], [-5.851, 7.902, -12.653], [-1.997, 3.956, -12.604], [-1.995, 7.789, -12.535], [-9.709, 7.921, -12.514], [1.861, 3.928, -12.523], [3.876, 3.955, -11.259], [-3.885, 3.906, -11.204], [-0.06, 3.912, -11.2], [-3.926, 7.858, -11.136], [-7.82, 7.86, -11.13], [-3.942, 5.87, -9.742], [-7.833, 9.863, -9.761], [-0.013, 5.882, -9.744], [-0.021, 1.952, -9.749], [-7.841, 5.893, -9.716], [-9.83, 9.828, -8.334], [-1.974, 1.95, -8.305], [-1.96, 5.899, -8.305], [-5.899, 9.845, -8.294], [-5.883, 5.884, -8.279], [-9.82, 7.875, -6.956], [-5.898, 3.924, -6.944], [-5.894, 7.866, -6.958], [1.962, 3.92, -6.956], [-1.968, 3.927, -6.96], [-7.861, 7.862, -5.61], [-3.93, 3.931, -5.61], [-3.93, 7.862, -5.61], [0.0, 0.0, -5.61], [0.0, 3.931, -5.61], [-7.861, 9.827, -4.171], [-3.93, 5.896, -4.171], [-7.861, 5.896, -4.171], [0.0, 1.965, -4.171], [0.0, 5.896, -4.171], [-9.826, 9.827, -2.731], [-5.896, 5.896, -2.731], [-5.896, 9.827, -2.731], [-1.965, 1.965, -2.731], [-1.965, 5.896, -2.731], [-9.826, 7.862, -1.39], [-5.896, 3.931, -1.39], [-5.896, 7.862, -1.39], [1.965, 3.931, -1.39], [-1.965, 3.931, -1.39], [-7.861, 7.862, -0.048], [-3.93, 3.931, -0.048], [-3.93, 7.862, -0.048], [0.0, 0.0, -0.048], [0.0, 3.931, -0.048], [-7.861, 9.827, 1.39], [-3.93, 5.896, 1.39], [-7.861, 5.896, 1.39], [0.0, 1.965, 1.39], [0.0, 5.896, 1.39], [-9.826, 9.827, 2.83], [-5.896, 5.896, 2.83], [-5.896, 9.827, 2.83], [-1.965, 1.965, 2.83], [-1.965, 5.896, 2.83], [-9.826, 7.862, 4.172], [-5.896, 3.931, 4.172], [-5.896, 7.862, 4.172], [1.965, 3.931, 4.172], [-1.965, 3.931, 4.172], [-7.861, 7.862, 5.513], [-3.93, 3.931, 5.513], [-3.93, 7.862, 5.513], [0.0, 0.0, 5.513], [0.0, 3.931, 5.513], [-7.883, 9.818, 6.952], [-3.916, 5.899, 6.957], [-7.848, 5.891, 6.945], [-0.01, 1.967, 6.952], [0.013, 5.907, 6.97], [-5.899, 9.797, 8.35], [-5.882, 5.888, 8.388], [-9.854, 9.814, 8.406], [-1.954, 5.917, 8.413], [-1.949, 1.998, 8.429], [1.952, 3.928, 9.73], [-9.854, 7.79, 9.705], [-5.899, 7.853, 9.728], [-1.936, 3.984, 9.775], [-5.881, 3.964, 9.772], [-7.897, 11.682, 11.064], [-7.895, 7.833, 11.027], [-3.937, 7.934, 11.08], [0.036, 3.993, 11.154], [-3.896, 3.999, 11.124], [0.093, 1.891, 12.419], [0.072, 6.038, 12.636], [-3.99, 6.023, 12.655], [-7.97, 9.613, 12.693], [-7.954, 5.942, 12.736], [-10.114, 7.431, 13.554], [-5.939, 7.925, 13.524], [-5.886, 4.628, 13.807], [-1.746, 1.947, 14.159], [-1.936, 5.501, 14.136], [1.714, 2.59, 14.318], [3.654, 3.994, 15.406], [-0.522, 3.836, 15.419], [-7.929, 5.542, 16.193], [-4.756, 6.387, 16.415], [-6.984, 8.524, 16.635], [-1.789, 7.386, 16.784], [-9.98, 7.673, 16.95], [-2.582, 4.227, 16.994], [-0.416, 1.969, 17.148], [0.426, 5.166, 17.28], [2.698, 2.777, 17.379], [-2.214, 2.408, 19.66], [0.813, 3.258, 19.728], [-4.462, 4.537, 19.43], [-1.433, 5.455, 19.627], [-6.688, 6.627, 19.209], [-3.657, 7.588, 19.29], [-8.822, 8.795, 19.684], [-5.845, 9.711, 19.396], [-0.044, 0.175, 19.792], [0.363, 5.046, 22.19], [-0.506, 1.975, 22.272], [-1.839, 7.265, 22.04], [-2.697, 4.195, 22.111], [-7.918, 5.514, 21.98], [-4.878, 6.386, 21.942], [-10.095, 7.63, 22.279], [-7.026, 8.54, 22.165], [2.548, 2.817, 22.278], [-2.318, 2.421, 24.731], [0.729, 3.261, 24.811], [-4.469, 4.659, 24.541], [-1.405, 5.525, 24.659], [-6.708, 6.731, 24.71], [-3.64, 7.68, 24.598], [-8.864, 8.907, 24.852], [-5.846, 9.777, 24.792], [-0.139, 0.185, 24.839]]}}], "notes_on_the_results": {"why_null": "Values of interface_energy_J_per_m2 and interface_energy_with_no_reservoir_J_per_m2 that aren't known to be sound are left out.", "notes": ["in cells 1 and 2 the two interfaces together are rich in the semiconductor's anions, as the search could choose among a face's endings and add atoms; a real contact with fewer to draw on could have another barrier", "in all of its cells the two crystals have mixed, so the interface isn't abrupt: the barrier there is that of the mixed layer found, and not of the contact's own crystal and face, and the interface energy includes the heat of that reaction, as far as this thin cell and short search let it go", "the search could add or remove atoms at the chemical potentials given, as if from a reservoir", "along (001) this ordered alloy is a stack of pure planes, and the search tried only three of each face's four endings, so which parent compound's layer meets the contact, and a surplus of up to a plane, may come from that limit or from only a slight preference"]}, "run_times": ["structure search with the learned potential PET-MAD, 2 runs (85 to 156 atoms): 256 to 399 s each on 16 vCPUs (Intel Xeon).", "r²SCAN relaxation in our DFT code, 2 runs (85 to 156 atoms): 187 to 458 s each on 16 vCPUs (Intel Xeon).", "r²SCAN single point in our DFT code (85 atoms): 662 s on 16 vCPUs (Intel Xeon).", "r²SCAN single point in our DFT code (156 atoms): 297 s on 16 vCPUs (Intel Xeon)."]}